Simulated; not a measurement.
{"formula": "MnInAlSe4", "space_group": "I-4", "property": "surface energy and band edges", "of": {"face": "(1 0 3)", "terminations": ["half a plane of Se, with Se at 0.50 Å and Mn at 1.04 Å beneath it as cut", "half a plane of Se, with In at 0.51 Å, Se at 1.02 Å and Al at 1.28 Å beneath it as cut"]}, "method": {"name": "r²SCAN+rVV10 on a slab", "program": "dft"}, "notes": ["The cut leaves half of one plane on each side, and a face that ends in a whole plane can have very different values.", "The cut breaks 2.5 Al–Se (2.40 Å), 2.5 In–Se (2.60 Å) and 2.5 Mn–Se (2.53 Å) bonds per nm², for the two new faces together.", "The slab's two sides differ, so its energy and stress are their means, and any pair of numbers is in the order of the terminations.", "The slab is bare and stoichiometric. A learned potential (PET-OMat) chose its cut.", "The remaining notes are on the crystal's structure and ground state.", "Without a U, the gap in r²SCAN+rVV10 of a compound with moments on an open d shell can be several times too narrow.", "r²SCAN+rVV10 can choose the wrong magnetic order, or give one to a crystal that really has none."], "caution": "Some of these results are doubtful; see the notes after them.", "values": {"mean_surface_energy_J_per_m2": null, "ionisation_energy_eV": null, "electron_affinity_eV": null}, "structure": {"cell": {"a": 5.818, "c": 10.932}, "sites": [["Mn", "2a", 0, 0, 0], ["In", "2b", 0, 0, 0.5], ["Al", "2c", 0, 0.5, 0.25], ["Se", "8g", 0.2473, 0.2433, 0.1401]], "relaxed_in": "r²SCAN+rVV10", "starting_structure": "a calculated one, made by putting other elements into a structure from the Materials Project or the Crystallography Open Database and relaxing it with the learned potential PET-OMat", "slab": {"atoms": 84, "thickness_A": 18.5, "surface_cell": {"a": 10.7, "b": 11.64, "gamma": 105.8}}}, "ground_state": {"method": "r²SCAN+rVV10", "program": "dft", "energy_above_hull_meV_per_atom": 0, "magnetic_order": "antiferromagnetic"}, "notes_on_the_results": {"notes": ["As cut, the slab has an electric field inside, from a polar cut or from charge that passes between its sides, and it wasn't relaxed. Another termination of this face needn't have one. Such a field tilts a slab's levels, and makes its energy depend on its thickness. So its figures are unreliable, and none is given as a value."], "on_the_method": {"known_error": "None applies, since it gives no value."}}, "run_times": {"this_property": ["The learned potential PET-OMat, first guess at the structure, which DFT may not use (14 atoms): 13 s on 4 vCPUs (AMD EPYC).", "The learned potential PET-OMat, screening and relaxations of candidate slabs, 5 runs (at most 96 atoms): from 59 s (1 face) to 5.6 min (13 faces) on 16 vCPUs (AMD EPYC), summing to 11 min.", "r²SCAN+rVV10 single point, 27 runs (spin-polarised): from 11 s (14 atoms, 36 k-points) to 27 min (84 atoms, 30 k-points, cell with vacuum) on 16 vCPUs, summing to 3.0 h.", "r²SCAN+rVV10 single point (84 atoms, 36 k-points, spin-polarised, cell with vacuum): 12 min on 32 vCPUs (AMD EPYC).", "r²SCAN+rVV10 relaxation in a fixed cell, 2 runs (4 k-points, spin-polarised, cell with vacuum): 3.6 min (84 atoms, 7 steps) and 4.0 min (56 atoms, 8 steps) on 16 vCPUs (Intel Xeon).", "r²SCAN+rVV10 single point with band energies, 2 runs (spin-polarised): 16 s (14 atoms, 24 k-points, bands at 1 k-point) and 13 min (84 atoms, 9 k-points, bands at 14 k-points, cell with vacuum) on 16 vCPUs (Intel Xeon).", "HSE06 single point with band energies (14 atoms, 24 k-points, bands at 3 k-points, spin-polarised): 1.7 min on 16 vCPUs (Intel Xeon).", "HSE06 single point (56 atoms, 4 k-points, spin-polarised, cell with vacuum): 19 min on 16 vCPUs (Intel Xeon).", "Together these used 69 vCPU-hours.", "These runs were for 8 cuts of its faces together."]}}